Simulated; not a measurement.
{"material": "amorphous Al₅₄Ti₄₆ oxide", "nominal_atomic_percent": {"Al": 19.78, "O": 63.37, "Ti": 16.85}, "how_its_cells_were_made": "The learned potential PET-MAD-S 1.6 cooled 6 melts of about 101 atoms (starting temperature 3000 to 3500 K) at 67 to 76 K/ps, with its pressure corrected to DFT's, to 45% of their starting temperature, and then to 300 K in a few ps. VASP, in r²SCAN+rVV10 without spin, then relaxed each glass's atoms and volume at 0 K. Springs kept the hot anions from pairing. So fast a quench leaves more disorder than a real glass has, and the composition may really crystallise or unmix.", "cell": "Number 5 of 6. One cell's values scatter about the glass's.", "atoms_in_the_cell": {"Al": 20, "O": 64, "Ti": 17}, "structure": {"method": "A learned potential's quench, last relaxed in r²SCAN+rVV10 by our DFT code.", "cubic_cell_side_angstrom": 10.335, "positions_angstrom": {"Al": [[6.02, 6.0, 4.17], [4.71, 1.61, 4.41], [7.04, 8.44, 8.31], [8.91, 6.37, 9.88], [9.76, 7.66, 2.06], [1.99, 0.07, 8.55], [2.19, 7.73, 6.72], [1.05, 2.8, 9.88], [5.5, 7.79, 6.1], [3.57, 4.27, 3.26], [0.78, 9.8, 3.16], [8.41, 9.78, 6.52], [4.31, 3.35, 8.92], [2.74, 1.65, 2.03], [2.48, 8.74, 1.31], [10.19, 2.68, 4.44], [9.69, 1.82, 7.94], [3.48, 8.91, 4.38], [5.23, 4.37, 6.12], [7.44, 5.56, 7.43]], "O": [[2.85, 7.32, 8.28], [9.79, 3.91, 3.12], [5.23, 1.76, 8.52], [1.41, 9.24, 7.26], [1.17, 3.4, 5.48], [2.08, 1.25, 6.91], [0.59, 1.06, 4.17], [9.55, 8.84, 5.51], [5.95, 3.62, 10.1], [4.23, 9.31, 0.71], [0.5, 1.07, 9.09], [8.88, 5.85, 6.4], [6.09, 6.03, 6.12], [1.34, 4.61, 10.31], [5.36, 7.16, 0.35], [5.75, 2.7, 5.45], [2.65, 2.64, 9.04], [6.68, 1.26, 0.63], [9.14, 0.35, 0.57], [8.71, 9.38, 8.31], [3.94, 3.69, 7.1], [4.25, 0.05, 4.78], [3.7, 9.97, 8.78], [4.66, 4.28, 1.86], [8.06, 2.18, 8.5], [9.81, 5.83, 1.34], [1.71, 9.19, 4.63], [2.15, 0.04, 2.17], [9.6, 3.11, 0.22], [3.66, 8.2, 2.77], [3.69, 7.87, 5.8], [7.39, 3.5, 2.02], [8.49, 1.52, 3.22], [9.37, 9.38, 2.79], [5.71, 7.74, 4.24], [5.95, 1.76, 3.19], [8.72, 4.75, 8.68], [7.6, 6.84, 8.68], [0.31, 3.3, 7.99], [6.32, 6.22, 2.38], [9.12, 7.99, 0.39], [6.24, 9.49, 9.47], [5.3, 7.79, 7.94], [1.4, 9.35, 10.05], [1.06, 8.17, 2.25], [7.62, 5.36, 0.49], [0.9, 6.68, 6.05], [1.92, 5.05, 7.69], [1.46, 2.61, 1.36], [2.8, 7.18, 0.36], [6.66, 9.33, 2.17], [7.13, 0.69, 6.43], [8.66, 2.85, 5.38], [0.15, 6.52, 8.89], [7.33, 4.76, 4.13], [3.4, 2.5, 3.51], [4.08, 5.06, 9.58], [9.73, 0.75, 6.58], [2.05, 4.98, 2.82], [9.04, 6.76, 3.49], [4.56, 4.95, 4.52], [6.5, 4.05, 7.42], [4.14, 1.68, 0.93], [7.11, 8.52, 6.5]], "Ti": [[5.1, 0.37, 9.99], [8.04, 3.5, 9.93], [1.02, 0.16, 5.86], [2.09, 3.22, 7.02], [6.57, 2.08, 7.29], [2.38, 5.9, 9.5], [0.08, 5.31, 7.59], [5.74, 2.52, 1.49], [5.44, 8.06, 2.16], [9.63, 7.1, 5.24], [0.77, 4.38, 1.8], [8.09, 0.19, 2.07], [4.2, 8.16, 9.33], [9.87, 9.51, 9.82], [5.6, 5.36, 0.64], [7.43, 2.83, 4.07], [8.23, 5.12, 2.41]]}}, "density": {"method": "The volume that VASP's r²SCAN+rVV10 gave after the learned potential's quench.", "known_error": "It was 4% from the measured density (root mean square) in 45 oxide glasses and dense films.", "g_per_cm3": 3.58}, "thermal_conductivity": {"method": "Calculated by the harmonic theory of Allen and Feldman, in r²SCAN+rVV10 without spin, by our plane-wave PAW DFT code. That relaxed the cell's atoms again at its volume, to 0.003 eV/Å, and found its force constants by perturbation theory, at 500 eV and Γ. They were interpolated to 4×4×4 wavevectors, with the long-ranged forces of the Born charges. A mode's diffusivity sums its couplings to the others by the heat flux, and we gave that sum's delta function a Gaussian's standard deviation of 1.4 meV, which is four spacings of the lower half of the modes. The modes have Bose–Einstein statistics, and the structure is frozen at every temperature. Anharmonicity, the long free paths of sound waves, any electrons' heat and a film's interfaces are left out.", "known_error": "It usually reads low, and it failed its check on films. For about 55 bulk oxide glasses at room temperature, it gave a median 0.8 of the measured value, and 0.65 to 1.1 for eight in ten. About a quarter of those were measured as diffusivities, which we multiplied by our own heat capacities. For 19 oxide and nitride films the median was 0.8 too, but that range was 0.5 to 1.6, and it predicted the changes between one laboratory's films no better than assuming none. In–Zn and In–Ga–Zn oxides read 0.45 to 0.75, and no oxide of Hf or Zr could be checked. Other temperatures are nearly unchecked, and the cold values can be much lower still, as Si₃N₄'s was at 100 K.", "at_300_k_w_per_m_k": 1.29, "along_x_y_and_z_at_300_k_w_per_m_k": [1.3, 1.28, 1.28], "by_temperature_w_per_m_k": {"100 K": 0.506, "150 K": 0.789, "200 K": 1.01, "250 K": 1.17, "300 K": 1.29, "400 K": 1.44, "500 K": 1.53, "600 K": 1.58}}, "dielectric_response": {"method": "Perturbation theory in r²SCAN+rVV10 by our DFT code, on a shifted 2×2×2 mesh, with the ions' part from the harmonic modes at Γ. One soft mode can dominate that part in a cell.", "known_error": "These weren't themselves checked against measurements. In 356 oxide cells both constants were a median 2% above those of a method in VASP, whose static constant erred by about 25% against measured oxides. That one was 1.6 to 1.8 times too high for five of nine films with much La or Zr, and only 0.4 to 0.6 of the four highest measured constants, those of Nb₂O₅, SrTa₂O₆, LaLuO₃ and a bismuth borate.", "electronic_dielectric_constant": 4.07, "static_dielectric_constant": 15.9, "mean_born_charges_e": {"Al": 3.09, "O": -2.17, "Ti": 4.53}}, "run_times": ["r²SCAN+rVV10 relaxation, perturbation theory with a field and Allen–Feldman sums in our DFT code (101 atoms): 380 s on 16 vCPUs (AMD EPYC)."]}